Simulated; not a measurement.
{"series": "Core levels after adsorption of compounds of W on bare α-Al₂O₃(0001)", "what_changes": "the ligands", "about": "These values are gathered from the members' own records, and the series may have further members that aren't given here. A pair of members is compared in the methods that have both. The methods disagree on it if two put it in opposite orders, each by more than any stated margin, and it's otherwise too close to tell if one is within that margin. Signs are counted likewise. A percentage is null where the mean size is within the margin. Agreement between methods doesn't show that they're right.", "quantities": [{"quantity": "W 4f7/2 binding energy from the clean face's vacuum level, in eV", "methods_and_checks": ["Plane-wave PAW DFT in VASP 6.6.1, as the difference of total energies with and without a core hole, corrected on a surface for the hole's periodic images. Each functional takes the same structure, which r²SCAN+rVV10 in our DFT code relaxed, mostly from a learned potential's proposal. Each element's binding energies are tied to one measured line, so the functionals' agreement on their size shows little, and it's their changes between members that test them. The runs have a frozen core, and on our test molecules r²SCAN's 2p shifts of Al, Si, P and S were on average 6 to 7% larger than all-electron PySCF's, by up to 0.6 eV, and some metals' were off by as large a share or more. A small shift whose initial- and final-state parts nearly cancel can be off by a larger one. A member with unlike atoms of an element gives the sort that its note names. Unless the quantity names an element, that atom can be of another element from one member to the next, as the one that binds comes first. Outside metals each face has its own zero, its vacuum level, so a change of binding energy between faces includes that of their potentials, and spectra wouldn't show it as it stands. Members can differ in their site and coverage, and their own records have the known errors."], "members": [{"member": "WOCl4", "note": "4f7/2 of W in WOCl4, bonded to O and 4 Cl, and to O of the surface; its own record has a doubt; its sort is unchecked against measurements. Its energy was slow to settle, probably as electrons drifted into a level that the hole pulls down, so every functional's value may include some or all of that transfer.", "r²SCAN": 41.18, "HSE06": 41.77, "PBEsol": 40.75}, {"member": "W(CO)6", "note": "4f7/2 of W in W(CO)6, bonded to 6 C; its own record has a doubt; its sort is unchecked against measurements. Its energy was slow to settle, probably as electrons drifted into a level that the hole pulls down, so every functional's value may include some or all of that transfer.", "r²SCAN": 39.0, "HSE06": 38.78, "PBEsol": 38.86}, {"member": "W(NtBu)2(NMe2)2", "note": "4f7/2 of W in W(NtBu)2(NMe2)2, bonded to 4 N, and to 2 O of the surface; its own record has a doubt; its sort is unchecked against measurements. Its energy was slow to settle, probably as electrons drifted into a level that the hole pulls down, so every functional's value may include some or all of that transfer.", "r²SCAN": 39.79, "HSE06": 40.07, "PBEsol": 39.45}], "agreement": {"margin": 0.1, "all methods": {"on_each_member's_sign": {"agree": 3, "disagree": 0}, "on_each_pair's_order": {"agree": 3, "disagree": 0}}, "HSE06 against r²SCAN": {"on_each_member's_sign": {"agree": 3, "disagree": 0}, "on_each_pair's_order": {"agree": 3, "disagree": 0}, "mean_difference": 0.217, "mean_absolute_difference_as_percent_of_the_mean_size": 0.9, "mean_absolute_difference_in_changes_between_members_as_percent_of_their_mean_size": 37.2}, "PBEsol against r²SCAN": {"on_each_member's_sign": {"agree": 3, "disagree": 0}, "on_each_pair's_order": {"agree": 3, "disagree": 0}, "mean_difference": -0.303, "mean_absolute_difference_as_percent_of_the_mean_size": 0.8, "mean_absolute_difference_in_changes_between_members_as_percent_of_their_mean_size": 13.3}}}, {"quantity": "shift of the named atom's line from the free molecule's, in eV", "methods_and_checks": ["Plane-wave PAW DFT in VASP 6.6.1, as the difference of total energies with and without a core hole, corrected on a surface for the hole's periodic images. Each functional takes the same structure, which r²SCAN+rVV10 in our DFT code relaxed, mostly from a learned potential's proposal. Each element's binding energies are tied to one measured line, so the functionals' agreement on their size shows little, and it's their changes between members that test them. The runs have a frozen core, and on our test molecules r²SCAN's 2p shifts of Al, Si, P and S were on average 6 to 7% larger than all-electron PySCF's, by up to 0.6 eV, and some metals' were off by as large a share or more. A small shift whose initial- and final-state parts nearly cancel can be off by a larger one. A member with unlike atoms of an element gives the sort that its note names. Unless the quantity names an element, that atom can be of another element from one member to the next, as the one that binds comes first. Outside metals each face has its own zero, its vacuum level, so a change of binding energy between faces includes that of their potentials, and spectra wouldn't show it as it stands. Members can differ in their site and coverage, and their own records have the known errors."], "members": [{"member": "WOCl4", "note": "4f7/2 of W in WOCl4, bonded to O and 4 Cl, and to O of the surface; counted from free WOCl4's W bonded to O and 4 Cl; its own record has a doubt; its sort is unchecked against measurements. Its energy was slow to settle, probably as electrons drifted into a level that the hole pulls down, so every functional's value may include some or all of that transfer.", "r²SCAN": -1.71, "HSE06": -1.41, "PBEsol": -1.67}, {"member": "W(NtBu)2(NMe2)2", "note": "4f7/2 of W in W(NtBu)2(NMe2)2, bonded to 4 N, and to 2 O of the surface; counted from free W(NtBu)2(NMe2)2's W bonded to 4 N; its own record has a doubt; its sort is unchecked against measurements. Its energy was slow to settle, probably as electrons drifted into a level that the hole pulls down, so every functional's value may include some or all of that transfer.", "r²SCAN": 1.65, "HSE06": 1.76, "PBEsol": 1.58}], "agreement": {"margin": 0.1, "all methods": {"on_each_member's_sign": {"agree": 2, "disagree": 0}, "on_each_pair's_order": {"agree": 1, "disagree": 0}}, "HSE06 against r²SCAN": {"on_each_member's_sign": {"agree": 2, "disagree": 0}, "on_each_pair's_order": {"agree": 1, "disagree": 0}, "mean_difference": 0.205, "mean_absolute_difference_as_percent_of_the_mean_size": 12.2, "mean_absolute_difference_in_changes_between_members_as_percent_of_their_mean_size": 5.7}, "PBEsol against r²SCAN": {"on_each_member's_sign": {"agree": 2, "disagree": 0}, "on_each_pair's_order": {"agree": 1, "disagree": 0}, "mean_difference": -0.015, "mean_absolute_difference_as_percent_of_the_mean_size": 3.3, "mean_absolute_difference_in_changes_between_members_as_percent_of_their_mean_size": 3.3}}}, {"quantity": "O 1s binding energy from the clean face's vacuum level, in eV", "methods_and_checks": ["Plane-wave PAW DFT in VASP 6.6.1, as the difference of total energies with and without a core hole, corrected on a surface for the hole's periodic images. Each functional takes the same structure, which r²SCAN+rVV10 in our DFT code relaxed, mostly from a learned potential's proposal. Each element's binding energies are tied to one measured line, so the functionals' agreement on their size shows little, and it's their changes between members that test them. The runs have a frozen core, and on our test molecules r²SCAN's 2p shifts of Al, Si, P and S were on average 6 to 7% larger than all-electron PySCF's, by up to 0.6 eV, and some metals' were off by as large a share or more. A small shift whose initial- and final-state parts nearly cancel can be off by a larger one. A member with unlike atoms of an element gives the sort that its note names. Unless the quantity names an element, that atom can be of another element from one member to the next, as the one that binds comes first. Outside metals each face has its own zero, its vacuum level, so a change of binding energy between faces includes that of their potentials, and spectra wouldn't show it as it stands. Members can differ in their site and coverage, and their own records have the known errors."], "members": [{"member": "WOCl4", "note": "1s of O in WOCl4, bonded to W, and to Al of the surface; its own record has a doubt; its sort is unchecked against measurements. Its energy was slow to settle, probably as electrons drifted into a level that the hole pulls down, so every functional's value may include some or all of that transfer. Its values, but for PBEsol's, are from a second start, which stops sooner, with less transfer of electrons, and where a transfer is real the first may be the better.", "r²SCAN": 537.51, "HSE06": 537.6, "PBEsol": 537.48}, {"member": "W(CO)6", "note": "1s of O in W(CO)6, bonded to C, and to Al of the surface; its own record has a doubt; its sort is unchecked against measurements. Its energy was slow to settle, probably as electrons drifted into a level that the hole pulls down, so every functional's value may include some or all of that transfer. Its values, but for PBEsol's, are from a second start, which stops sooner, with less transfer of electrons, and where a transfer is real the first may be the better.", "r²SCAN": 540.71, "HSE06": 540.72, "PBEsol": 540.61}], "agreement": {"margin": 0.1, "all methods": {"on_each_member's_sign": {"agree": 2, "disagree": 0}, "on_each_pair's_order": {"agree": 1, "disagree": 0}}, "HSE06 against r²SCAN": {"on_each_member's_sign": {"agree": 2, "disagree": 0}, "on_each_pair's_order": {"agree": 1, "disagree": 0}, "mean_difference": 0.05, "mean_absolute_difference_as_percent_of_the_mean_size": 0.0, "mean_absolute_difference_in_changes_between_members_as_percent_of_their_mean_size": 2.5}, "PBEsol against r²SCAN": {"on_each_member's_sign": {"agree": 2, "disagree": 0}, "on_each_pair's_order": {"agree": 1, "disagree": 0}, "mean_difference": -0.065, "mean_absolute_difference_as_percent_of_the_mean_size": 0.0, "mean_absolute_difference_in_changes_between_members_as_percent_of_their_mean_size": 2.2}}}, {"quantity": "shift from the substrate's own line, of a surface atom that the species has changed, in eV", "methods_and_checks": ["Plane-wave PAW DFT in VASP 6.6.1, as the difference of total energies with and without a core hole, corrected on a surface for the hole's periodic images. Each functional takes the same structure, which r²SCAN+rVV10 in our DFT code relaxed, mostly from a learned potential's proposal. Each element's binding energies are tied to one measured line, so the functionals' agreement on their size shows little, and it's their changes between members that test them. The runs have a frozen core, and on our test molecules r²SCAN's 2p shifts of Al, Si, P and S were on average 6 to 7% larger than all-electron PySCF's, by up to 0.6 eV, and some metals' were off by as large a share or more. A small shift whose initial- and final-state parts nearly cancel can be off by a larger one. A member with unlike atoms of an element gives the sort that its note names. Unless the quantity names an element, that atom can be of another element from one member to the next, as the one that binds comes first. Outside metals each face has its own zero, its vacuum level, so a change of binding energy between faces includes that of their potentials, and spectra wouldn't show it as it stands. Members can differ in their site and coverage, and their own records have the known errors."], "members": [{"member": "WOCl4", "note": "1s of surface O bonded to Al, and to W of the species; its own record has a doubt; its sort is unchecked against measurements. Its energy was slow to settle, probably as electrons drifted into a level that the hole pulls down, so every functional's value may include some or all of that transfer.", "r²SCAN": 1.66, "HSE06": 1.83, "PBEsol": 1.57}, {"member": "WF6", "note": "1s of surface O bonded to 2 Al, and to W of the species; its own record has a doubt; its sort is unchecked against measurements. Its energy was slow to settle, probably as electrons drifted into a level that the hole pulls down, so every functional's value may include some or all of that transfer.", "r²SCAN": 1.87, "HSE06": 2.02, "PBEsol": 1.77}, {"member": "W(CO)6", "note": "2p3/2 of surface Al bonded to 3 O, and to O of the species; its sort is unchecked against measurements", "r²SCAN": 0.24, "HSE06": 0.32, "PBEsol": 0.32}, {"member": "W(NtBu)2(NMe2)2", "note": "1s of surface O bonded to 3 Al, and to W of the species; the mean of 1 at -0.07 and 1 at 0.30 in r²SCAN; its sort is unchecked against measurements", "r²SCAN": 0.11, "HSE06": 0.17, "PBEsol": 0.11}], "agreement": {"margin": 0.1, "all methods": {"on_each_member's_sign": {"agree": 4, "disagree": 0}, "on_each_pair's_order": {"agree": 6, "disagree": 0}}, "HSE06 against r²SCAN": {"on_each_member's_sign": {"agree": 4, "disagree": 0}, "on_each_pair's_order": {"agree": 6, "disagree": 0}, "mean_difference": 0.115, "mean_absolute_difference_as_percent_of_the_mean_size": 11.9, "mean_absolute_difference_in_changes_between_members_as_percent_of_their_mean_size": 6.0}, "PBEsol against r²SCAN": {"on_each_member's_sign": {"agree": 4, "disagree": 0}, "on_each_pair's_order": {"agree": 6, "disagree": 0}, "mean_difference": -0.0275, "mean_absolute_difference_as_percent_of_the_mean_size": 7.0, "mean_absolute_difference_in_changes_between_members_as_percent_of_their_mean_size": 9.4}}}]}